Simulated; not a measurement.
{"material": "amorphous Co₇₇Si₁₃P₁₀", "nominal_atomic_percent": {"Co": 77.0, "P": 10.0, "Si": 13.0}, "how_its_cells_were_made": "The learned potential PET-OMat-S 1.0 cooled 4 melts of about 100 atoms (starting temperature 1500 to 1800 K) at 17 to 20 K/ps, with its pressure corrected to DFT's, to 45% of their starting temperature, and then to 300 K in a few ps. VASP, in r²SCAN at one k-point, with collinear spin from a ferromagnetic start, then relaxed each glass's atoms and volume at 0 K. So fast a quench leaves more disorder than a real glass has, and the composition may really crystallise or unmix.", "cell": "Number 3 of 4. One cell's values scatter about the glass's.", "atoms_in_the_cell": {"Co": 76, "P": 10, "Si": 13}, "structure": {"method": "A learned potential's quench, relaxed in r²SCAN by VASP.", "cubic_cell_side_angstrom": 10.269, "positions_angstrom": {"Co": [[6.2, 5.1, 2.0], [9.49, 0.46, 4.67], [8.89, 4.7, 9.39], [3.43, 3.09, 10.17], [2.75, 8.21, 6.39], [7.41, 1.55, 5.17], [6.61, 5.96, 8.67], [4.32, 6.57, 7.52], [8.07, 3.38, 1.29], [1.29, 4.69, 10.13], [5.02, 8.87, 6.19], [3.37, 8.27, 1.3], [8.49, 8.32, 7.78], [1.67, 4.1, 4.2], [7.79, 4.04, 5.66], [9.61, 8.22, 1.5], [6.77, 3.18, 3.35], [9.86, 2.77, 4.87], [5.38, 4.09, 7.31], [1.32, 6.83, 1.15], [0.22, 7.32, 6.46], [8.04, 2.16, 9.42], [4.9, 0.19, 8.14], [8.62, 0.67, 7.27], [6.32, 3.8, 9.92], [2.92, 6.61, 9.84], [9.62, 8.34, 3.99], [7.84, 9.7, 3.02], [0.64, 1.15, 6.68], [1.48, 8.38, 2.76], [3.67, 8.34, 3.93], [9.49, 5.66, 1.17], [6.66, 1.97, 7.55], [0.51, 5.02, 7.86], [2.58, 0.21, 2.85], [7.79, 9.15, 5.51], [8.67, 5.96, 7.3], [2.75, 6.15, 3.45], [1.39, 9.59, 4.98], [4.38, 4.38, 3.64], [0.13, 10.24, 2.57], [9.43, 2.99, 7.43], [5.42, 7.11, 0.42], [10.04, 5.01, 5.52], [6.37, 5.51, 4.35], [7.75, 7.03, 2.48], [3.61, 3.7, 5.75], [0.13, 6.12, 3.3], [0.09, 3.52, 2.26], [2.32, 1.86, 4.97], [2.9, 4.51, 8.07], [6.55, 6.93, 6.45], [7.89, 7.67, 10.09], [6.23, 7.88, 4.18], [1.37, 9.38, 0.45], [7.33, 10.14, 9.43], [2.26, 5.71, 5.96], [2.84, 2.84, 2.41], [3.42, 8.6, 8.79], [9.01, 0.75, 0.91], [1.44, 1.56, 0.88], [5.89, 8.2, 8.53], [2.79, 0.31, 7.08], [0.06, 0.88, 9.04], [0.02, 6.93, 9.35], [6.55, 1.18, 1.48], [4.84, 1.45, 6.01], [8.38, 6.64, 4.95], [4.98, 9.59, 0.05], [3.79, 5.09, 1.31], [5.4, 1.69, 9.77], [5.19, 9.53, 2.46], [1.07, 9.12, 8.2], [2.83, 0.61, 9.45], [4.73, 1.66, 3.5], [1.53, 2.61, 8.65]], "P": [[7.5, 4.04, 7.87], [0.98, 1.83, 3.28], [1.47, 7.33, 4.68], [9.89, 9.39, 6.37], [1.75, 4.86, 2.07], [6.93, 9.1, 1.14], [6.75, 9.86, 7.25], [7.41, 5.7, 0.45], [5.72, 3.25, 5.19], [9.51, 9.15, 9.69]], "Si": [[8.51, 4.71, 3.38], [3.59, 10.26, 4.92], [4.39, 6.52, 5.23], [8.5, 1.78, 2.99], [10.03, 2.9, 10.26], [5.16, 3.13, 1.65], [3.85, 2.35, 7.95], [1.92, 6.81, 7.93], [4.58, 5.17, 9.4], [6.01, 10.18, 4.46], [4.85, 6.81, 2.65], [3.92, 1.01, 1.26], [1.38, 3.42, 6.44]]}}, "density": {"method": "The volume that VASP's r²SCAN gave after the learned potential's quench.", "known_error": "Against 31 measured amorphous metals it was 3% high on average, and its root-mean-square error in a change was 9%.", "g_per_cm3": 7.9}}